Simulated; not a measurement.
{"formula": "Cr3GaN", "space_group": "P-4m2", "property": "magnetic moments under pressure", "method": {"name": "r²SCAN, from cells of slightly less and more volume with the shape and atoms relaxed, at 0 K", "program": "dft", "known_error": "In our tests of r²SCAN on three strongly magnetic metals, the net moment's fall with pressure was within 12% of the measured one in two of them, but three times too small in YFe₂, and in 29 crystals whose d ln m/d ln V was 1 or more, another meta-GGA found no magnetic order in half, and typically differed by a factor of two in the rest."}, "notes": ["r²SCAN can give V, Cr or Mn moments that are too large, or that the real metal lacks, and may then make it far too soft. In one test, on ten metals in which a third or more of the atoms were of those elements and had at least 1 μB, three bulk moduli were 24 to 43% below the measured ones, and the rest within 18%.", "The remaining notes are on the crystal's structure and ground state.", "A non-collinear magnetic order, of which none was calculated, may be lower.", "r²SCAN can give a metal moments that are too large, or that the real one lacks, and can choose the wrong order.", "r²SCAN puts the magnetic metals Cr, Fe and Co too low in energy beside many of their compounds, so this crystal's energy above the hull may be too high."], "structure": {"cell": {"a": 3.977, "c": 3.963}, "sites": [["Cr", "1a", 0, 0, 0], ["Cr", "2g", 0, 0.5, 0.4449], ["Ga", "1b", 0.5, 0.5, 0], ["N", "1d", 0, 0, 0.5]], "relaxed_in": "r²SCAN", "starting_structure": "a calculated one from the Materials Project"}, "values": {"log_moment_slope_with_log_volume": 1.09, "hydrostatic_bulk_modulus_GPa": 128}, "ground_state": {"method": "r²SCAN", "program": "dft", "energy_above_hull_meV_per_atom": 41, "magnetic_order": "antiferromagnetic"}, "notes_on_the_results": {"notes": ["With 2% less and more volume (steps of 0.02 in ln V), and the shape and atoms relaxed, in the same magnetic order, the pressure changes by +2.67 and −2.45 GPa, which is a bulk modulus of 128 GPa. Each 1% of volume changes a by 0.35% and c by 0.30%.", "The integral of the spin density's size, which is 1.89 μB per atom, changes by −2.23% when squeezed and by +2.15% when stretched, so d ln m/d ln V is 1.09.", "The remaining notes are on the crystal's structure and ground state.", "The crystal's relaxation began in space group Pm-3m with 5 atoms in the primitive cell, and didn't keep that symmetry."]}, "run_times": {"this_property": ["r²SCAN relaxation in a fixed cell, 5 runs (10 atoms, 810 k-points, spin-polarised): from 17 s (2 steps) to 24 s (3 steps) on 16 vCPUs (AMD EPYC), summing to 99 s."]}}